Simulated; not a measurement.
{"formula": "Y2Fe3Co", "space_group": "R-3m", "property": "Bader charges", "method": {"name": "r²SCAN, with Bader's analysis of the density", "program": "our DFT code", "known_error": "In our tests on over 100 crystals, our DFT code's and VASP's mean charges of an element differed by 0.01 e in the median, and by about 0.3 e at most, in perchlorates, where our DFT code's match a calculation with all the electrons."}, "notes": ["A Bader charge is not an oxidation state: in a salt it's usually smaller, and in an alloy it also counts how the atoms share the space.", "Our own script averages the atoms' charges, and gives any maximum of the density on a bond between two like atoms of a non-metal or metalloid to those atoms.", "Electrons between the atoms, as in an electride, count as an atom's unless the density has a maximum there.", "The remaining notes are on the crystal's structure and ground state.", "r²SCAN puts the magnetic metals Cr, Fe and Co too low in energy beside many of their compounds, so one that has been made can seem unstable, most of all where that element is among its competing phases.", "r²SCAN can give a metal moments that are too large, or that the real one lacks, and can choose the wrong order."], "values": {"mean_charges_e": {"Y": 1.42, "Fe": -0.62, "Co": -0.97}, "mean_basin_volumes_Å3": {"Y": 15.1, "Fe": 16.9, "Co": 17.7}}, "structure": {"cell": {"a": 5.202, "c": 12.623}, "sites": [["Y", "6c", 0, 0, 0.3745], ["Fe", "9d", 0.5, 0, 0.5], ["Co", "3a", 0, 0, 0]], "relaxed_in": "r²SCAN", "starting_structure": "a calculated one from the Alexandria database"}, "ground_state": {"method": "r²SCAN", "program": "our DFT code", "energy_above_hull_meV_per_atom": 41, "magnetic_order": "ferrimagnetic"}, "run_times": {"this_property": ["Our DFT code, r²SCAN single point with Bader charges (6 atoms, 1,024 k-points, spin-polarised): 66 s on 4 vCPUs (AMD EPYC)."]}}